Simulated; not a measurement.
{"what": "The passage of one Bi atom through monolayer h-BN with a six-atom hole (one ring).", "series": ["Metals through monolayer h-BN with a six-atom hole (one ring) (the metal changes)", "Bi through openings in monolayer h-BN (the opening changes)", "Bi through sheets with a six-atom hole (one ring) (the sheet changes)"], "method": "Plane-wave PAW DFT in our DFT code, with a smooth cutoff about 510 eV, Gaussian smearing of 0.01 eV, a dipole correction and a search for lower electronic states at each minimum and top. Structures, and every value that names no other method, are from r²SCAN+rVV10 on Γ alone, at its own lattice constant. The values of HSE06+rVV10, rev-vdW-DF2, RPBE are single points at those structures, and not their own minima or saddles. HSE06's rVV10 has our DFT code's own fitted damping. RPBE has no dispersion. The periodic cell is neutral, with one guest, and the sheet free-standing, with no substrate, metal film or field. Energies are static, with no zero-point or thermal terms, and with collinear spin and no spin–orbit coupling.", "search": "The learned potential PET-MAD-S 1.6 proposed the structures: it dropped the atom on up to ten spots of each face (or of one, where they're alike) and put it at 16 random places in the sheet, all within 3.5 Å of the defect's middle, and relaxed 1 way through, of which 1 had its minima relaxed in DFT. The minima and tops given here were then relaxed in r²SCAN+rVV10, with every atom free and the cell fixed, the tops by a climbing elastic band. The atom was also dropped into the widest channel in r²SCAN+rVV10 itself. The path is the lowest over all those hops, which may be joined through copies by symmetry. Hops that looked far lower than the highest weren't climbed. No path was tried on which the atom stays behind in place of one of the sheet's, so a lower route may exist.", "lab_check": "The barriers are unchecked, as we found no measured one for a metal's passage through a known opening. Against related measurements, mostly on supported sheets or bulk crystals, r²SCAN+rVV10 missed two of our marks. Taking a top under the free atom's energy plus 0.3 eV as passable, it gave 4 of 5 reported outcomes (3 of them inferred with DFT's help), but not the only one that was blocked, Au at bilayer silica. For K on graphene it gave a binding 46% (0.46 eV) stronger, and a height just over 7% lower, than those on graphite, against marks of 25% and 7%. It met our marks on 6 bond lengths in graphene's holes (1.2% off on average; 4 are EXAFS fits of N-doped carbon powders) and on adatoms' sites and magnetism (5 of 6 right, but not Co's site).", "known_errors": "The search can miss a lower path or minimum. A second one, with other random starts and twice the effort, moved 5 of 58 random cases' barriers by over 0.1 eV: one down by 0.4 eV (53%), and four up by 8 to 14%. Another learned potential led DFT to a barrier over 0.1 eV lower in 2 of 27 (by 4 to 5%), and to such a deeper minimum in 1 of 28 (by 7% of its binding). Cells about twice as large moved 10 barriers by 0.05 eV on average (1.5% of their mean, but 45% of the smallest), and their binding energies by up to 7%, though the cases that depend most on the k-mesh weren't among them. In 4 cases VASP, on the same structures, differed by up to 0.02 eV in the barrier (at most 8%) and up to 0.13 eV in the binding energy (29% of that one).", "definitions": "A minimum counts if the guest has pulled none of the sheet's atoms from its place and lies within 4.3 Å of the defect's axis, or else only where no other was found. A landing is the lowest such one that an atom dropped from that side relaxed into, which can lie within the sheet, or at which the proposed paths stopped at over 0.5 Å from the middle on that side, if the way from there has the same top. A barrier is the path's top over that landing, so it leaves out the energy to get away again afterwards. The binding energy is the free atom's and the empty sheet's, less that of the deepest minimum that counts, which needn't lie on the path. A height is over the sheet's middle plane, as that lies about the atom. The solid metal is rhombohedral Bi.", "empty_sheet": {"cell": "B33N33", "unstrained_lattice_constant_A": 2.499, "faces_are_alike": true, "widest_straight_channel_radius_to_the_nuclei_A": 2.84, "buckling_A": 0.01, "cell_moment_muB": {"r²SCAN+rVV10": 0.0, "HSE06+rVV10": 0.0, "rev-vdW-DF2": 0.0, "RPBE": 0.0}, "highest_filled_and_lowest_empty_level_from_the_upper_vacuum_eV": {"r²SCAN+rVV10": [-5.41, -2.42], "HSE06+rVV10": [-6.14, -2.23]}, "about": "This is the lowest form that was found from starts near the plain cut. One whose atoms have hopped to other sites could be lower.", "largest_move_as_the_opening_relaxed_A": 0.33}, "free_atom_moment_muB": {"r²SCAN+rVV10": 3.0, "HSE06+rVV10": 3.0, "rev-vdW-DF2": 3.0, "RPBE": 3.0}, "outcome": "From above the atom relaxes as far as it does from below, so no barrier was found on the way in. What holds it back is the depth of its minimum. In r²SCAN+rVV10 the opening holds the atom 4.4 eV more tightly than the perfect sheet does, so getting away costs more than passing.", "energies": {"barrier_from_above_eV": {"r²SCAN+rVV10": 0.0}, "binding_energy_eV": {"r²SCAN+rVV10": 4.55, "HSE06+rVV10": 4.65, "rev-vdW-DF2": 4.75, "RPBE": 3.96}, "deepest_minimum_over_the_solid_metal_eV": {"r²SCAN+rVV10": -2.0}, "deepest_minimum_over_an_adatom_on_the_perfect_sheet_eV": {"r²SCAN+rVV10": -4.37, "HSE06+rVV10": -4.46, "rev-vdW-DF2": -4.57, "RPBE": -4.07}}, "agreement": {"binding_energy": "The 4 functionals span 0.79 eV (17% of r²SCAN+rVV10's value), and agree on the sign."}, "landing_from_above": {"height_A": 0.04, "nearest_neighbours_A": {"N": [2.17]}, "guest_hirshfeld_moment_muB": 0.82, "guest_bader_charge_e": 0.62, "largest_move_of_a_sheet_atom_A": 0.27, "cell_moment_muB": {"r²SCAN+rVV10": 1.0, "HSE06+rVV10": 1.0, "rev-vdW-DF2": 1.0, "RPBE": 1.0}, "highest_filled_and_lowest_empty_level_from_the_upper_vacuum_eV": {"r²SCAN+rVV10": [-5.03, -3.57], "HSE06+rVV10": [-5.32, -3.44]}}, "structures": {"about": "Cartesian positions in Å, from r²SCAN+rVV10, of the guest and of 24 of the sheet's atoms about its way.", "cell": [[14.996, 0.0, 0.0], [-7.498, 12.987, 0.0], [0.0, 0.0, 14.0]], "empty": ["B -1.15 3.59 0.00", "N 0.00 2.84 0.00", "B 2.54 -2.80 0.00", "N 2.46 -1.42 0.00", "B 2.79 1.61 0.00", "N 3.77 0.70 0.00", "B 1.15 3.59 0.00", "N 2.49 2.91 0.01", "B 3.69 -0.80 0.00", "N -3.76 -3.61 0.00", "N -5.00 -1.45 0.00", "B -5.03 1.44 0.00", "N -3.77 0.70 0.00", "B -1.27 -5.08 0.00", "B -2.54 -2.80 0.00", "N -1.28 -3.61 0.00", "B -3.69 -0.80 0.00", "N -2.46 -1.42 0.00", "B -2.79 1.61 0.00", "B -3.77 3.64 -0.01", "N -2.49 2.91 -0.01", "B 1.27 -5.08 0.00", "B 0.00 -3.22 0.00", "N 1.28 -3.61 0.00"], "landing_from_above": ["Bi -0.68 -0.40 0.05", "B -1.16 3.55 -0.02", "N 0.03 2.83 -0.01", "B 2.50 -2.78 -0.01", "N 2.46 -1.39 0.00", "B 2.82 1.63 0.00", "N 3.79 0.71 0.01", "B 1.17 3.59 -0.01", "N 2.51 2.92 0.00", "B 3.70 -0.78 0.01", "N -3.78 -3.63 0.02", "N -5.03 -1.46 0.02", "B -5.01 1.44 0.01", "N -3.75 0.69 0.01", "B -1.26 -5.05 0.00", "B -2.55 -2.89 0.03", "N -1.28 -3.60 0.01", "B -3.77 -0.77 0.04", "N -2.56 -1.48 0.06", "B -2.57 1.45 -0.01", "B -3.73 3.60 -0.01", "N -2.47 2.84 -0.01", "B 1.25 -5.03 -0.01", "B -0.03 -2.95 -0.01", "N 1.22 -3.56 -0.01"]}, "run_times": ["relaxation with r²SCAN+rVV10 in our DFT code (2 atoms): 4 s on 8 vCPUs (AMD EPYC).", "starting structures, relaxed by the learned potential PET-MAD-S 1.6 (66 atoms): 75 s on 4 vCPUs (AMD EPYC).", "r²SCAN+rVV10 relaxations in our DFT code, with searches for lower electronic states, 24 runs (66 to 67 atoms): 25 to 595 s each on 16 vCPUs (AMD EPYC, AMD EPYC 9755, Intel Xeon).", "a search for resting places and paths, by the learned potential PET-MAD-S 1.6 (67 atoms): 204 s on 8 vCPUs (AMD EPYC).", "single points in our DFT code, with searches for lower electronic states, by r²SCAN+rVV10, rev-vdW-DF2, RPBE, 3 runs (1 to 67 atoms): 45 to 134 s each on 16 vCPUs (AMD EPYC).", "HSE06+rVV10 single point in our DFT code, started from r²SCAN+rVV10's, with searches for lower electronic states (67 atoms): 17 s on one H100.", "HSE06+rVV10 single point in our DFT code, started from r²SCAN+rVV10's, with searches for lower electronic states, 2 runs (1 to 66 atoms): 16 to 21 s each on one H200.", "r²SCAN+rVV10 relaxation of the solid metal in our DFT code (2 atoms): 11 s on 8 vCPUs (AMD EPYC)."]}